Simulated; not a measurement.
{"formula": "K2NaAlH6", "space_group": "Fm-3m", "property": "phonon spectrum", "method": {"name": "harmonic phonons by finite displacements in r²SCAN", "program": "The DFT code for the forces and phonopy 4.13 for the interpolation, with our own scripts for the force constants and sums", "known_error": "In our tests of r²SCAN on insulators without moments, the highest optical frequency at Γ, without any longitudinal shift, was typically 1.3% from the measured one (91 crystals) and the entropy at 298 K 1.2% (62), with nine in ten within about 6 and 4%, but one soft polar mode was 30% too low."}, "notes": ["The force constants are from frozen waves at 8 distinct wavevectors, on a superlattice that is at least 22 Å across.", "The LO–TO splitting is from Born charges and ε∞ found by perturbation theory with r²SCAN.", "The sums over the modes are given whether or not the crystal survives to each temperature, and leave out anharmonicity and thermal expansion.", "An instability between the calculated wavevectors could be missed, as could a weak one to a uniform strain.", "The Debye temperature is that of a Debye spectrum with the same mean frequency, and can lie far from the usual one, which rests on the sound waves.", "The dispersion's lines are in the reciprocal axes of the conventional cell, and run from Γ up to the wave that doubles the primitive cell. At ζ = 0 the longitudinal modes have their shift for that direction.", "The remaining notes are on the crystal's structure and ground state.", "The gap in r²SCAN is typically 20 to 30% too narrow, by our tests."], "structure": {"cell": {"a": 8.043}, "sites": [["K", "8c", 0.25, 0.25, 0.25], ["Na", "4a", 0, 0, 0], ["Al", "4b", 0.5, 0.5, 0.5], ["H", "24e", 0.2807, 0, 0]], "relaxed_in": "r²SCAN", "starting_structure": "a calculated one from the Materials Project"}, "values": {"has_imaginary_modes": false, "highest_frequency_cm-1": 1586, "optical_frequencies_at_gamma_cm-1": [130, 130, 130, 164, 164, 164, 233, 233, 233, 345, 345, 345, 749, 749, 749, 756, 756, 756, 933, 933, 933, 1191, 1191, 1358, 1358, 1358, 1586], "frequencies_at_zone_boundary_cm-1": {"L": [103, 103, 106, 106, 120, 122, 182, 182, 197, 207, 207, 227, 399, 432, 432, 727, 758, 758, 794, 794, 914, 914, 941, 955, 1242, 1242, 1321, 1321, 1467, 1577], "X": [108, 109, 109, 114, 114, 151, 155, 155, 172, 228, 231, 231, 371, 478, 478, 750, 750, 766, 822, 822, 898, 898, 943, 959, 1175, 1352, 1352, 1356, 1378, 1574]}, "dispersion_cm-1": {"(ζ, 0, 0)": {"ζ = 0": [0, 0, 0, 130, 130, 130, 164, 164, 167, 233, 233, 267, 345, 345, 345, 749, 749, 749, 756, 756, 933, 933, 933, 957, 1191, 1191, 1358, 1358, 1449, 1586], "ζ = 1/2": [75, 75, 108, 120, 122, 122, 161, 161, 177, 230, 230, 242, 358, 419, 419, 750, 750, 758, 784, 784, 920, 920, 946, 949, 1183, 1255, 1356, 1356, 1433, 1581], "ζ = 1": [108, 109, 109, 114, 114, 151, 155, 155, 172, 228, 231, 231, 371, 478, 478, 750, 750, 766, 822, 822, 898, 898, 943, 959, 1175, 1352, 1352, 1356, 1378, 1574]}, "(ζ, ζ, 0)": {"ζ = 0": [0, 0, 0, 130, 130, 130, 164, 164, 167, 233, 233, 267, 345, 345, 345, 749, 749, 749, 756, 756, 933, 933, 933, 957, 1191, 1191, 1358, 1358, 1449, 1586], "ζ = 1/2": [88, 96, 111, 121, 121, 129, 164, 181, 181, 207, 227, 235, 409, 421, 436, 740, 759, 777, 779, 811, 891, 916, 947, 954, 1230, 1242, 1321, 1354, 1450, 1577], "ζ = 1": [108, 109, 109, 114, 114, 151, 155, 155, 172, 228, 231, 231, 371, 478, 478, 750, 750, 766, 822, 822, 898, 898, 943, 959, 1175, 1352, 1352, 1356, 1378, 1574]}, "(ζ, ζ, ζ)": {"ζ = 0": [0, 0, 0, 130, 130, 130, 164, 164, 167, 233, 233, 267, 345, 345, 345, 749, 749, 749, 756, 756, 933, 933, 933, 957, 1191, 1191, 1358, 1358, 1449, 1586], "ζ = 1/4": [62, 62, 102, 121, 125, 125, 164, 171, 171, 220, 220, 257, 372, 394, 394, 738, 755, 755, 772, 772, 925, 925, 937, 956, 1212, 1212, 1343, 1343, 1458, 1582], "ζ = 1/2": [103, 103, 106, 106, 120, 122, 182, 182, 197, 207, 207, 227, 399, 432, 432, 727, 758, 758, 794, 794, 914, 914, 941, 955, 1242, 1242, 1321, 1321, 1467, 1577]}}, "density_of_states": {"bin_width_cm-1": 100, "percent_of_modes": [4, 26, 10, 3, 7, 0, 0, 14, 5, 11, 0, 1, 5, 7, 3, 3]}, "mean_frequency_cm-1": 629, "mean_frequency_by_element_cm-1": {"K": 122, "Na": 174, "Al": 286, "H": 931}, "debye_temperature_of_the_mean_frequency_K": 1207, "widest_gap_cm-1": 249, "branch_groups": [{"branches": 9, "range_cm-1": [0, 197], "kinetic_energy_percent": {"K": 64, "Na": 28}}, {"branches": 3, "range_cm-1": [207, 267], "kinetic_energy_percent": {"Al": 67, "Na": 16}}, {"branches": 3, "range_cm-1": [345, 478], "kinetic_energy_percent": {"H": 100}}, {"branches": 9, "range_cm-1": [727, 959], "kinetic_energy_percent": {"H": 97}}, {"branches": 4, "range_cm-1": [1175, 1358], "kinetic_energy_percent": {"H": 99}}, {"branches": 1, "range_cm-1": [1378, 1467], "kinetic_energy_percent": {"H": 98}}, {"branches": 1, "range_cm-1": [1574, 1586], "kinetic_energy_percent": {"H": 100}}], "zero_point_energy_meV_per_atom": 117.0, "vibrational_free_energy_meV_per_atom": {"50 K": 117, "100 K": 115, "200 K": 107, "298 K": 94, "600 K": 26, "1000 K": -112}, "vibrational_entropy_J_per_K_mol_atoms": {"50 K": 1.2, "100 K": 4.6, "200 K": 10.7, "298 K": 15.6, "600 K": 27.4, "1000 K": 38.3}, "isochoric_heat_capacity_J_per_K_mol_atoms": {"50 K": 2.9, "100 K": 6.9, "200 K": 10.9, "298 K": 13.8, "600 K": 19.7, "1000 K": 22.6}, "isochoric_specific_heat_at_298_K_J_per_g_K": 1.03, "mean_on_site_force_constant_N_per_m": {"K": 38, "Na": 45, "Al": 221, "H": 59}, "rms_displacement_along_one_axis_at_298_K_Å": {"K": 0.126, "Na": 0.121, "Al": 0.095, "H": 0.172}, "rms_displacement_along_one_axis_at_0_K_Å": {"K": 0.062, "Na": 0.068, "Al": 0.055, "H": 0.149}}, "ground_state": {"method": "r²SCAN", "program": "dft", "energy_above_hull_meV_per_atom": 0, "magnetic_order": "none"}, "notes_on_the_results": {"notes": ["The optical frequencies at Γ are without the shift of the longitudinal modes, which takes none above the highest.", "The zone's boundary is listed only where a wave doubles the cell. The softest mode there has 86% of its kinetic energy on K and 12% on Al, and moves the atoms mostly across the wavevector. K moves furthest."]}, "run_times": {"this_property": ["r²SCAN single point (10 atoms, 256 k-points): 12 s on 4 vCPUs (Intel Xeon).", "r²SCAN single point, 37 runs: from 6 s (20 atoms, 128 k-points) to 39 s (40 atoms, 64 k-points) on 16 vCPUs, summing to 14 min.", "r²SCAN DFPT permittivity and Born charges with their ground state (10 atoms, 4×4×4 k-mesh, further k-points of its own for the field's response): 12 s on 4 vCPUs (Intel Xeon).", "phonopy, phonon spectrum and thermal properties from given force constants (10 atoms): 2 s on 4 vCPUs (AMD EPYC).", "phonopy, phonon density of states from given force constants (10 atoms): 3 s on 4 vCPUs (AMD EPYC).", "phonopy, phonon dispersion from given force constants (10 atoms): 2 s on 4 vCPUs (AMD EPYC).", "Together these used 3.7 vCPU-hours."]}}